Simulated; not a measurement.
{"material": "amorphous SiO₂/largely crystalline HfO₂ with an oxide layer of 50% Ge and 50% Y", "family": "dipole layers between amorphous silica and largely crystalline hafnia", "design": {"dopant": "Y", "codopant": "Ge", "share": 50}, "added_cations_1e14_per_cm2": {"Ge": 3.63, "Y": 3.63}, "method": "Learned potentials made this structure. NEP89 quenched the two films, and PET-MAD relaxed them, and then, with every mass set to 25 u, melted the middle of the stack at 5000 K, held it at 3200 K for 4.5 ps, cooled it to 1400 K in 9 ps and then to 100 K, and relaxed it. r²SCAN at 500 eV (PAW, Γ point, dipole correction) then relaxed it for up to 12 steps, towards 0.12 eV/Å. Atoms tagged 0 stayed where the potentials put them, and those tagged 2 moved as one body. The undoped stacks' and crystalline oxides' values were calculated beforehand in the DFT code, with the same PAW files. A threshold shift is the vacuum step of a blank, which is the same stack with a layer of HfO₂, less this stack's.", "check_against_measurements": "This method missed its check: for six elements, differences between mean shifts were 0.32 V off, where 0.25 was allowed and predicting no change gives 0.44. That supports a large change's direction, and not its size. The other quantities are unchecked. No measured shift was compared for Ge. Measured with Y alone, in other stacks: −0.14 V for 0.1 nm of its oxide, and −0.22 V for 0.7 nm (Zheng et al., IEEE Transactions on Electron Devices, 2022).", "limits": "There is no silicon channel, gate metal or fixed charge, and the layer was put at the interface by hand. The potentials have no explicit long-range electrostatics. PET-MAD's energies favour large dipoles more than r²SCAN's do, so it probably exaggerates differences between layers. The slab's free faces can set its gap. The melt's height is fixed by an assumed volume for each oxide, which the added thickness mostly repeats.", "note": "This is one small glass. Its step scatters from glass to glass by 0.6 to 1.2 V, depending on the layer, so only the mean of many is a prediction. A state's shares are as the DFT code divides it among the atoms, and another division would give other shares.", "zero_of_the_shifts": "The blank only adds HfO₂ to HfO₂, which should shift nothing, yet its vacuum step lies 0.26 ± 0.05 V from that of the stack with no layer, for an unknown cause. So the zero of these shifts is unsure by about that much, and those from the blank were mostly more negative than the measured ones. This layer's mean shift is negative from the blank and positive from the stack with no layer, so the calculation doesn't show which way it moves a threshold.", "threshold_shift_of_all_cells_V": {"mean": -0.162, "standard_error": 0.073, "cells": 127, "mean_from_the_stack_with_no_layer": 0.098}, "r2SCAN": {"vacuum_step_hafnia_less_silica_eV": -1.262, "slab_gap_eV": 4.3, "highest_filled_state_shares": {"O": 0.95, "Si": 0.02, "Hf": 0.02, "Ge": 0.0, "Y": 0.01}, "lowest_empty_state_shares": {"O": 0.41, "Si": 0.0, "Hf": 0.57, "Ge": 0.01, "Y": 0.0}, "threshold_shift_V": -0.156, "largest_force_left_eV_per_angstrom": 0.084, "dopants": {"Ge": {"effective_coordination_number": 4.59, "oxygen_bond_angstrom": 1.817, "share_of_its_oxygens_on_Si": 0.05, "share_of_its_oxygens_on_Hf": 0.84}, "Y": {"effective_coordination_number": 5.79, "oxygen_bond_angstrom": 2.29, "share_of_its_oxygens_on_Si": 0.38, "share_of_its_oxygens_on_Hf": 0.57}}, "Si_O_Si_bridges": 45, "oxygens_on_one_Si": 7, "O_O_bonds": 0}, "structure_from_the_learned_potentials": {"cell_angstrom": [10.5, 10.5, 29.0], "elements": "O O O O O O Si O O O O O Si Si O O Si O O Si O O Si Si O O O Si O Si Si O O O O O Si O O O Si O O Si Si Si O Si Si Si Si Si O O Si Si O O O O O Si O O Si O O O O O O O Hf O Hf Hf O Hf Hf Hf O Hf O O O O O O O Hf Hf O Hf Hf O O O O Hf O O O Hf O O O O Hf O O O O O Hf O O O Hf Hf Hf O Hf O O O Hf Hf O O O O O O O O O O Hf Hf O O O Hf O O O Ge Y O Ge O O Y Y O O Ge Y Ge O O O O O O O", "tags": "1101110100001111010000111111010101100110101000101111100111111001100000012111212122221221212121112122112121121112211121111222212211221222212111221111111111111111111111", "positions_angstrom": [[5.027, 9.671, 17.075], [5.24, 10.036, 12.657], [5.738, 10.232, 6.17], [3.827, 0.466, 14.973], [2.914, 4.316, 11.982], [4.799, 0.759, 10.351], [6.43, 6.566, 7.399], [1.696, 7.015, 11.6], [1.25, 0.537, 7.284], [0.655, 1.933, 5.163], [3.642, 8.702, 6.609], [6.142, 5.999, 8.92], [6.172, 3.349, 13.119], [5.219, 7.087, 9.893], [10.06, 1.331, 8.954], [6.636, 3.063, 11.574], [0.728, 7.141, 7.8], [2.298, 1.868, 9.298], [9.621, 7.134, 5.253], [8.644, 1.46, 8.138], [10.139, 5.967, 7.557], [3.02, 0.403, 5.491], [3.997, 5.418, 12.348], [8.755, 9.818, 14.472], [4.666, 7.546, 15.694], [7.146, 0.406, 10.994], [9.58, 7.238, 11.528], [1.985, 7.538, 13.102], [0.461, 9.756, 5.058], [4.381, 0.699, 13.433], [0.999, 1.764, 8.32], [4.713, 6.284, 11.189], [2.16, 6.698, 7.147], [0.743, 7.45, 9.357], [9.027, 2.168, 11.372], [4.944, 6.432, 6.684], [1.363, 0.512, 5.667], [7.679, 2.31, 9.165], [8.476, 8.315, 13.803], [7.773, 0.113, 7.912], [3.414, 0.657, 9.512], [8.379, 9.39, 5.741], [7.322, 3.494, 14.262], [7.14, 9.61, 6.798], [4.124, 10.233, 6.548], [3.674, 7.267, 7.32], [5.279, 2.047, 13.527], [10.28, 2.947, 6.148], [0.471, 7.809, 10.877], [9.473, 7.202, 13.154], [1.842, 10.254, 11.887], [7.543, 1.983, 10.754], [8.714, 4.418, 16.489], [0.056, 8.493, 7.204], [9.87, 8.713, 5.752], [5.727, 10.112, 11.079], [3.034, 0.991, 12.566], [0.496, 9.336, 11.371], [5.22, 4.696, 13.182], [0.491, 7.42, 13.846], [7.494, 10.005, 18.323], [9.252, 5.818, 6.201], [8.962, 2.128, 6.686], [5.758, 8.586, 10.422], [9.78, 1.482, 12.596], [9.746, 4.379, 5.557], [3.961, 7.389, 8.915], [6.796, 8.162, 7.462], [7.65, 5.815, 6.606], [4.055, 0.388, 8.042], [0.745, 3.134, 7.464], [2.592, 10.088, 10.405], [5.257, 6.626, 22.412], [0.48, 6.974, 18.213], [5.642, 0.567, 18.395], [8.865, 5.735, 18.105], [5.256, 2.742, 23.885], [7.117, 8.318, 19.811], [3.506, 4.038, 23.515], [1.567, 0.363, 18.457], [1.757, 2.742, 23.888], [7.008, 9.289, 23.513], [0.007, 0.259, 22.127], [7.007, 2.788, 21.931], [5.562, 9.619, 19.987], [5.259, 7.994, 23.883], [5.256, 10.434, 23.937], [3.602, 0.452, 19.067], [3.505, 2.787, 21.93], [9.548, 4.316, 14.679], [3.507, 9.288, 23.513], [8.932, 9.447, 20.258], [7.004, 4.038, 23.515], [10.428, 3.043, 19.803], [3.745, 7.738, 18.314], [1.883, 4.022, 19.941], [3.507, 0.26, 22.123], [2.952, 5.356, 17.88], [8.755, 6.624, 22.413], [0.01, 8.039, 21.926], [1.766, 9.361, 19.939], [7.09, 2.129, 18.232], [0.007, 9.286, 23.514], [1.635, 1.6, 20.259], [3.508, 5.511, 22.126], [9.0, 7.248, 16.661], [5.361, 1.778, 20.255], [1.756, 6.624, 22.411], [4.951, 2.04, 17.034], [10.136, 9.715, 15.304], [3.193, 3.185, 15.032], [8.757, 7.993, 23.884], [8.756, 10.435, 23.942], [6.942, 3.292, 19.825], [4.86, 4.148, 19.566], [0.11, 4.591, 18.378], [0.008, 2.786, 21.933], [0.322, 8.274, 16.475], [0.088, 8.187, 19.836], [3.467, 2.63, 19.807], [2.157, 9.629, 16.961], [5.258, 1.375, 22.412], [3.508, 8.037, 21.928], [1.756, 5.184, 23.938], [5.256, 5.184, 23.94], [5.042, 5.867, 18.426], [1.757, 1.374, 22.415], [8.758, 2.744, 23.888], [0.799, 1.086, 12.183], [5.136, 5.053, 16.562], [8.753, 5.184, 23.941], [7.005, 5.51, 22.125], [1.668, 6.71, 20.312], [7.01, 8.039, 21.927], [1.756, 7.993, 23.882], [7.009, 0.262, 22.125], [1.758, 10.434, 23.94], [3.748, 8.789, 19.992], [0.006, 4.038, 23.517], [6.662, 7.316, 18.138], [5.258, 7.014, 20.306], [8.797, 6.908, 20.0], [8.759, 1.376, 22.416], [0.004, 5.51, 22.127], [10.331, 9.518, 18.184], [8.898, 0.335, 13.235], [8.949, 0.286, 19.031], [6.632, 3.522, 16.466], [2.296, 1.963, 17.378], [3.562, 8.526, 16.655], [8.669, 1.594, 20.3], [3.231, 6.476, 13.47], [1.895, 2.991, 13.265], [6.7, 8.332, 16.182], [2.39, 9.114, 13.035], [10.131, 2.649, 13.675], [1.57, 5.536, 18.929], [3.13, 5.465, 15.622], [3.5, 1.837, 16.087], [6.971, 4.857, 18.419], [7.487, 10.135, 15.372], [8.775, 4.144, 20.002], [8.902, 5.777, 13.586], [0.976, 4.654, 14.745], [10.215, 1.467, 18.414], [2.113, 7.441, 15.936]]}, "structure_after_r2SCAN": {"cell_angstrom": [10.5, 10.5, 29.0], "elements": "O O O O O O Si O O O O O Si Si O O Si O O Si O O Si Si O O O Si O Si Si O O O O O Si O O O Si O O Si Si Si O Si Si Si Si Si O O Si Si O O O O O Si O O Si O O O O O O O Hf O Hf Hf O Hf Hf Hf O Hf O O O O O O O Hf Hf O Hf Hf O O O O Hf O O O Hf O O O O Hf O O O O O Hf O O O Hf Hf Hf O Hf O O O Hf Hf O O O O O O O O O O Hf Hf O O O Hf O O O Ge Y O Ge O O Y Y O O Ge Y Ge O O O O O O O", "tags": "1101110100001111010000111111010101100110101000101111100111111001100000012111212122221221212121112122112121121112211121111222212211221222212111221111111111111111111111", "positions_angstrom": [[5.485, 9.045, 16.933], [5.42, 9.833, 12.623], [5.738, 10.232, 6.17], [4.126, 0.062, 15.003], [3.144, 3.983, 11.98], [4.835, 0.654, 10.369], [6.43, 6.566, 7.399], [1.839, 6.756, 11.549], [1.25, 0.537, 7.284], [0.655, 1.933, 5.163], [3.642, 8.702, 6.609], [6.142, 5.999, 8.92], [6.323, 3.105, 13.158], [5.208, 7.003, 9.887], [10.065, 1.319, 8.939], [6.739, 2.87, 11.604], [0.728, 7.141, 7.8], [2.291, 1.788, 9.327], [9.621, 7.134, 5.253], [8.644, 1.46, 8.138], [10.139, 5.967, 7.557], [3.02, 0.403, 5.491], [4.172, 5.148, 12.299], [9.097, 9.451, 14.566], [5.122, 6.929, 15.604], [7.224, 0.242, 10.907], [9.742, 6.982, 11.572], [2.195, 7.232, 13.057], [0.461, 9.756, 5.058], [4.566, 0.423, 13.472], [0.999, 1.764, 8.32], [4.798, 6.078, 11.14], [2.16, 6.698, 7.147], [0.783, 7.397, 9.356], [9.122, 1.869, 11.446], [4.944, 6.432, 6.684], [1.363, 0.512, 5.667], [7.738, 2.285, 9.222], [8.719, 7.944, 13.917], [7.773, 0.113, 7.912], [3.435, 0.588, 9.525], [8.379, 9.39, 5.741], [7.533, 3.168, 14.225], [7.14, 9.61, 6.798], [4.124, 10.233, 6.548], [3.674, 7.267, 7.32], [5.412, 1.812, 13.574], [10.28, 2.947, 6.148], [0.598, 7.592, 10.905], [9.686, 6.855, 13.188], [2.007, 10.002, 11.911], [7.651, 1.816, 10.776], [9.123, 3.735, 16.46], [0.056, 8.493, 7.204], [9.87, 8.713, 5.752], [5.794, 9.987, 11.033], [3.185, 0.687, 12.652], [0.649, 9.089, 11.46], [5.37, 4.467, 13.234], [0.729, 7.06, 13.862], [7.96, 9.272, 18.238], [9.252, 5.818, 6.201], [8.962, 2.128, 6.686], [5.785, 8.47, 10.396], [9.951, 1.155, 12.603], [9.746, 4.379, 5.557], [3.961, 7.389, 8.915], [6.796, 8.162, 7.462], [7.65, 5.815, 6.606], [4.055, 0.388, 8.042], [0.745, 3.134, 7.464], [2.666, 9.952, 10.383], [5.734, 5.857, 22.306], [0.954, 6.305, 18.071], [6.116, -0.14, 18.31], [9.302, 5.066, 18.019], [5.734, 1.973, 23.779], [7.584, 7.593, 19.715], [3.984, 3.269, 23.409], [2.023, -0.366, 18.43], [2.234, 1.974, 23.782], [7.486, 8.52, 23.407], [0.484, -0.51, 22.021], [7.484, 2.019, 21.825], [6.057, 8.906, 19.897], [5.737, 7.225, 23.777], [5.734, 9.666, 23.831], [4.073, -0.37, 18.992], [3.982, 2.018, 21.824], [9.836, 3.98, 14.641], [3.984, 8.52, 23.407], [9.398, 8.699, 20.178], [7.482, 3.269, 23.409], [10.913, 2.327, 19.709], [4.225, 7.118, 18.217], [2.359, 3.316, 19.813], [3.984, -0.508, 22.017], [3.435, 4.716, 17.757], [9.232, 5.856, 22.307], [0.488, 7.27, 21.821], [2.206, 8.641, 19.881], [7.564, 1.41, 18.149], [0.485, 8.517, 23.408], [2.123, 0.878, 20.186], [3.986, 4.742, 22.02], [9.468, 6.548, 16.504], [5.812, 1.054, 20.134], [2.234, 5.856, 22.305], [5.327, 1.458, 17.08], [10.489, 9.241, 15.355], [3.35, 2.706, 15.157], [9.235, 7.224, 23.778], [9.234, 9.666, 23.836], [7.395, 2.562, 19.749], [5.315, 3.45, 19.488], [0.546, 3.922, 18.317], [0.485, 2.017, 21.827], [0.738, 7.648, 16.353], [0.555, 7.446, 19.742], [3.918, 1.93, 19.629], [2.61, 9.056, 16.853], [5.736, 0.606, 22.306], [3.986, 7.269, 21.822], [2.234, 4.415, 23.832], [5.734, 4.416, 23.834], [5.518, 5.173, 18.352], [2.234, 0.606, 22.309], [9.236, 1.975, 23.782], [0.975, 0.85, 12.134], [5.626, 4.409, 16.468], [9.231, 4.415, 23.835], [7.483, 4.742, 22.019], [2.118, 5.973, 20.199], [7.488, 7.27, 21.821], [2.234, 7.224, 23.776], [7.487, -0.506, 22.019], [2.235, 9.665, 23.834], [4.214, 8.121, 19.914], [0.483, 3.27, 23.411], [7.158, 6.621, 18.004], [5.757, 6.292, 20.191], [9.265, 6.167, 19.891], [9.236, 0.607, 22.31], [0.482, 4.742, 22.021], [10.775, 8.806, 18.117], [9.196, -0.05, 13.301], [9.423, -0.456, 18.937], [7.066, 2.83, 16.425], [2.792, 1.418, 17.606], [4.022, 7.934, 16.577], [9.127, 0.823, 20.206], [3.429, 6.189, 13.401], [2.095, 2.668, 13.288], [7.172, 7.734, 16.067], [2.592, 8.81, 13.0], [10.323, 2.297, 13.7], [2.036, 4.836, 18.794], [3.688, 4.989, 15.494], [3.834, 1.382, 16.171], [7.424, 4.158, 18.379], [7.836, 9.738, 15.484], [9.239, 3.37, 19.931], [9.112, 5.422, 13.554], [1.251, 4.308, 14.625], [10.688, 0.747, 18.335], [2.558, 6.88, 15.858]]}, "run_times": ["melt and quench of 2 cells with the learned potential PET-MAD, 64 runs (166 atoms): 2,985 to 5,822 s each on 4 vCPUs (AMD EPYC, Intel Xeon).", "r²SCAN relaxation, 128 runs (166 atoms): 103 to 894 s each on 16 vCPUs (AMD EPYC, Intel Xeon).", "HSE06 single point, 4 runs (166 atoms): 470 to 863 s each on 16 vCPUs (AMD EPYC, Intel Xeon)."]}